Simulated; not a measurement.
{"formula": "Y8ZnC4", "space_group": "C2/m", "property": "magnetic ground state among collinear orders", "method": {"name": "r²SCAN", "program": "dft", "known_error": "On metals with no moment on V to Ni or in an f shell in our tests, it told rightly whether a magnet has a net moment or is an antiferromagnet in 4 of 7, gave moments to 7 of 18 that have no magnetic order, and made weak magnets' moments several times too large. Its competing phases and elements may have used any of our builds. Put on one zero, their energies agreed within 0.13 meV per atom in nine of ten, but about one magnetic run in fifty ended in another state."}, "notes": ["The moments are spins alone, and a site's is that within a sphere whose radius is about 0.4 of its atom's shortest bond.", "A label such as Y2 counts that element's sites, in the structure's order.", "The polarisation is averaged over about 0.1 eV.", "r²SCAN can give a metal moments that are too large, or that the real one lacks, and can choose the wrong order."], "caution": "Some of these results are doubtful; see the notes after them.", "structure": {"cell": {"a": 17.555, "b": 3.639, "c": 12.172, "beta": 132.79}, "sites": [["Y", "4i", 0.0436, 0, 0.7215], ["Y", "4i", 0.3063, 0, 0.9459], ["Y", "4i", 0.3441, 0, 0.6665], ["Y", "4i", 0.355, 0, 0.3995], ["Zn", "2a", 0, 0, 0], ["C", "4i", 0.15, 0, 0.4674], ["C", "4i", 0.329, 0, 0.1697]], "relaxed_in": "r²SCAN", "starting_structure": "a calculated one from the Alexandria database"}, "values": {"magnetic_order": "ferromagnetic", "kind_of_order_is_decided_in_this_method": true, "net_moment_μB_per_formula_unit": 1.19, "magnetisation_T": 0.048, "site_moments_μB": {"Y2": 0.03, "Y3": 0.06, "Y4": 0.05, "Zn": -0.11}, "spin_polarisation_at_fermi_level_percent": 30, "list_of_orders": [{"order": "parallel spins", "energy_meV_per_magnetic_atom": 0}, {"order": "no moments", "energy_meV_per_magnetic_atom": 33}]}, "ground_state": {"method": "r²SCAN", "program": "dft", "energy_above_hull_meV_per_atom": 103}, "notes_on_the_results": {"notes": ["By their coarse meshes of k-points, the list's energies can be several meV off.", "This is the lowest state found from ten collinear starts. The list's distances and energies, per magnetic atom, are from rougher runs with fewer k-points, on the structure relaxed from parallel spins. With the two compared states relaxed and with the full k-points, the best other state lies 27 meV per magnetic atom higher. Most of the moment lies outside the spheres of the atoms that count as magnetic, so these energies aren't couplings between those atoms' spins. The atoms that count as magnetic here are 1/4 of the Y and all of the Zn."]}}